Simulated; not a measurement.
{"formula": "Sc2ZrRh", "space_group": "Imm2", "property": "plasma frequency and Fermi velocity", "method": {"name": "r²SCAN", "program": "The DFT code and BoltzTraP2 26.3.1", "known_error": "In our tests on 28 metals, its plasma frequencies missed the measured ones by 13% in the median and were mostly too high, most of all in the magnets Fe and FeSn, at 1.7 and 2.6 times the measured."}, "notes": ["BoltzTraP2 interpolated the bands from 408 irreducible k-points. The sums over the Fermi surface are at 300 K, without spin–orbit coupling. The plasma frequency is Drude's, unscreened. All electrons are taken to have one mean free path λ, which isn't calculated. Correlations that make electrons heavier are left out."], "structure": {"cell": {"a": 3.393, "b": 4.881, "c": 9.838}, "sites": [["Sc", "2a", 0, 0, 0], ["Sc", "2b", 0, 0.5, 0.2087], ["Zr", "2a", 0, 0, 0.4196], ["Rh", "2b", 0, 0.5, 0.7114]], "relaxed_in": "r²SCAN", "starting_structure": "a calculated one from the Alexandria database"}, "values": {"plasma_frequency_eV": 3.98, "rms_fermi_velocity_1e5_m_per_s": 3.9, "resistivity_times_mean_free_path_1e-16_ohm_m2": 13.3, "lowest_plasma_frequency_eV": 3.14, "highest_plasma_frequency_eV": 5.04, "resistivity_times_mean_free_path_along_best_axis_1e-16_ohm_m2": 9.3, "resistivity_times_mean_free_path_along_worst_axis_1e-16_ohm_m2": 18.2}, "ground_state": {"method": "r²SCAN", "program": "dft", "energy_above_hull_meV_per_atom": 58, "magnetic_order": "none"}, "notes_on_the_results": {"notes": ["The plasma frequency is 5.04 eV along a, 3.51 along c and 3.14 along b, with a root mean square of 3.98. On their own k-mesh, these sums have 0.81 states per eV and atom at the Fermi level.", "The resistivity times λ is 9.30 × 10⁻¹⁶ Ω m² along a, 15.7 along c and 18.2 along b, with a harmonic mean of 13.3."]}, "run_times": {"this_property": ["r²SCAN single point with band energies, 3 runs (4 atoms, 540 k-points): from 14 s (bands at 159 k-points) to 26 s (bands at 320 k-points) on 4 vCPUs (AMD EPYC), summing to 65 s.", "BoltzTraP2, band interpolation and Boltzmann transport, 2 runs (4 atoms): 4 s (4 bands, 159 irreducible k-points) and 4 s (5 bands, 408 irreducible k-points) on 4 vCPUs (Intel Xeon).", "Together these used 4.9 vCPU-minutes."]}}